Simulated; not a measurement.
{"formula": "C15H20N4", "space_group": "C2/m", "property": "electric field gradients and quadrupole couplings", "method": {"name": "r²SCAN+rVV10", "program": "dft", "known_error": "In our tests on 74 crystals, 83 quadrupole couplings of various elements lay typically 10% from the measured ones, and within 25% four times in five, though small ones can be far off."}, "notes": ["The gradients are for atoms at rest. Vzz is the tensor's principal value of largest size. A coupling is the size of eQVzz/h, for the isotope's tabulated quadrupole moment Q (Stone, IAEA, INDC(NDS)-0833, 2021). A site's number counts its element's sites in the structure's order.", "Our tests had no ²H, and no ¹⁴N in a molecule. Where water or a CH₃, NH₃ or NH₄ group turns, a measured coupling is an average, and can be far smaller.", "The remaining notes are on the crystal's structure and ground state.", "In a crystal of molecules, the gap in r²SCAN+rVV10 was typically 35 to 45% narrower than by G₀W₀ in our tests."], "structure": {"cell": {"a": 8.243, "b": 10.042, "c": 14.006, "beta": 97.66}, "sites": [["C", "4i", 0.081, 0, 0.1928], ["C", "8j", 0.0044, 0.1127, 0.2463], ["C", "8j", 0.0592, 0.0774, 0.3533], ["C", "8j", 0.1265, 0.4235, 0.6489], ["C", "8j", 0.18, 0.0774, 0.7701], ["C", "8j", 0.2165, 0.3758, 0.136], ["C", "8j", 0.2231, 0.0765, 0.9572], ["C", "8j", 0.2288, 0.1246, 0.4008], ["H", "4i", 0.0428, 0, 0.1158], ["H", "4i", 0.2137, 0, 0.2029], ["H", "8j", 0.0298, 0.1164, 0.6025], ["H", "8j", 0.0134, 0.3854, 0.6085], ["H", "8j", 0.0304, 0.2148, 0.2269], ["H", "8j", 0.1032, 0.1203, 0.9619], ["H", "8j", 0.1347, 0.3817, 0.7213], ["H", "8j", 0.1932, 0.3859, 0.9817], ["H", "8j", 0.2004, 0.268, 0.1354], ["H", "8j", 0.2398, 0.1164, 0.7108], ["H", "8j", 0.2314, 0.2321, 0.4115], ["N", "8j", 0.0533, 0.4378, 0.137], ["N", "8j", 0.2516, 0.0621, 0.4977]], "relaxed_in": "r²SCAN+rVV10", "starting_structure": "a measured one from the Crystallography Open Database"}, "values": {"sites": {"C1": {"Vzz_1e21_V_per_m2": -0.84, "asymmetry": 0.8}, "C2": {"Vzz_1e21_V_per_m2": -0.7, "asymmetry": 0.24}, "C3": {"Vzz_1e21_V_per_m2": -0.82, "asymmetry": 0.38}, "C4": {"Vzz_1e21_V_per_m2": -0.92, "asymmetry": 0.77}, "C5": {"Vzz_1e21_V_per_m2": -0.75, "asymmetry": 0.6}, "C6": {"Vzz_1e21_V_per_m2": 1.73, "asymmetry": 0.59}, "C7": {"Vzz_1e21_V_per_m2": -0.99, "asymmetry": 0.57}, "C8": {"Vzz_1e21_V_per_m2": 1.88, "asymmetry": 0.78}, "H1": {"Vzz_1e21_V_per_m2": 2.93, "asymmetry": 0.01, "isotope": "2H", "quadrupole_coupling_size_MHz": 0.203, "highest_NQR_line_MHz": 0.153}, "H2": {"Vzz_1e21_V_per_m2": 2.86, "asymmetry": 0.01, "isotope": "2H", "quadrupole_coupling_size_MHz": 0.198, "highest_NQR_line_MHz": 0.149}, "H3": {"Vzz_1e21_V_per_m2": 2.65, "asymmetry": 0.04, "isotope": "2H", "quadrupole_coupling_size_MHz": 0.183, "highest_NQR_line_MHz": 0.139}, "H4": {"Vzz_1e21_V_per_m2": 2.68, "asymmetry": 0.01, "isotope": "2H", "quadrupole_coupling_size_MHz": 0.185, "highest_NQR_line_MHz": 0.14}, "H5": {"Vzz_1e21_V_per_m2": 2.79, "asymmetry": 0.01, "isotope": "2H", "quadrupole_coupling_size_MHz": 0.193, "highest_NQR_line_MHz": 0.145}, "H6": {"Vzz_1e21_V_per_m2": 2.8, "asymmetry": 0.02, "isotope": "2H", "quadrupole_coupling_size_MHz": 0.193, "highest_NQR_line_MHz": 0.146}, "H7": {"Vzz_1e21_V_per_m2": 2.76, "asymmetry": 0.02, "isotope": "2H", "quadrupole_coupling_size_MHz": 0.19, "highest_NQR_line_MHz": 0.144}, "H8": {"Vzz_1e21_V_per_m2": 2.66, "asymmetry": 0.01, "isotope": "2H", "quadrupole_coupling_size_MHz": 0.184, "highest_NQR_line_MHz": 0.139}, "H9": {"Vzz_1e21_V_per_m2": 2.72, "asymmetry": 0.02, "isotope": "2H", "quadrupole_coupling_size_MHz": 0.188, "highest_NQR_line_MHz": 0.142}, "H10": {"Vzz_1e21_V_per_m2": 2.68, "asymmetry": 0.04, "isotope": "2H", "quadrupole_coupling_size_MHz": 0.185, "highest_NQR_line_MHz": 0.14}, "H11": {"Vzz_1e21_V_per_m2": 2.61, "asymmetry": 0.03, "isotope": "2H", "quadrupole_coupling_size_MHz": 0.18, "highest_NQR_line_MHz": 0.136}, "N1": {"Vzz_1e21_V_per_m2": -10.5, "asymmetry": 0.42, "Vzz_axis": "at 61° to its shortest bond (to N)", "isotope": "14N", "quadrupole_coupling_size_MHz": 5.21, "highest_NQR_line_MHz": 4.46}, "N2": {"Vzz_1e21_V_per_m2": -10.5, "asymmetry": 0.44, "Vzz_axis": "at 61° to its shortest bond (to N)", "isotope": "14N", "quadrupole_coupling_size_MHz": 5.2, "highest_NQR_line_MHz": 4.48}}}, "ground_state": {"method": "r²SCAN+rVV10", "program": "dft", "energy_above_hull_meV_per_atom": 217, "magnetic_order": "none"}, "notes_on_the_results": {"notes": ["By Löwdin's projections, N1's p orbital along the axis of Vzz holds 1.55 electrons, and the two across it 1.04 each on average; N2's p orbital along the axis of Vzz holds 1.55 electrons, and the two across it 1.05 each on average. These counts move charge from anions to cations, so they compare only between sites with like neighbours, and to about 0.03 electron. In our tests such counts followed large changes of a gradient, but not always those of about 10%."]}, "run_times": {"this_property": ["r²SCAN+rVV10 single point with electric field gradients (78 atoms, 72 k-points): 16 s on 16 vCPUs (AMD EPYC).", "r²SCAN+rVV10 single point (78 atoms, 72 k-points): 23 s on 16 vCPUs (AMD EPYC).", "Together these used 10 vCPU-minutes."]}}